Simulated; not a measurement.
{"formula": "FePdCu", "space_group": "P2_1/m", "property": "relaxed structure and formation energy", "method": {"name": "r²SCAN", "program": "dft", "known_error": "On magnetic metals in our tests, it missed measured formation enthalpies by 0.08 eV per atom and volumes by 2% on average. Its competing phases and elements may have used any of our builds. Put on one zero, their energies agreed within 0.13 meV per atom in nine of ten, but about one magnetic run in fifty ended in another state."}, "notes": ["A learned potential took the relaxation's first steps, and DFT finished it. No distortion of lower symmetry was looked for, except any that an order of spins or orbitals brings, so the crystal may be unstable against one.", "The hull is built from a list of measured and predicted phases of these elements, in the same method. Most of those were relaxed by a learned potential and then loosely by DFT, which in a few left the potential's cell as it was.", "In our tests the cohesive energies of 22 transition metals missed by 0.4 eV per atom on average, and a compound carries its elements' errors in proportion.", "The states at the Fermi level are averaged over about 0.1 eV.", "The formation energy is relative to ferromagnetic bcc Fe, fcc Pd (ferromagnetic in r²SCAN, unlike the real metal; the moments lower that metal by about 10 meV per Pd atom) and fcc Cu.", "Our list of phases has no other structure of this formula, so none was compared.", "r²SCAN puts the magnetic metals Cr, Fe and Co too low in energy beside many of their compounds, so one that has been made can seem unstable, most of all where that element is among its competing phases. In our tests, the formation energies of CoSb, Co₂P, Zr₂Co, HfCo₂, FeGe, FeSi and Cr₃Si lay about 0.1 to 0.2 eV per atom above measured ones, but those of Pt's alloys with Cr or Fe (CrPt₃, FePt, FePt₃ and Fe₃Pt) lay about as far below.", "r²SCAN can give a metal moments that are too large, or that the real one lacks, and can choose the wrong order."], "values": {"formation_energy_eV_per_atom": -0.039, "energy_above_hull_meV_per_atom": 77, "cohesive_energy_eV_per_atom": 4.26, "band_gap_eV": 0.0, "states_at_fermi_level_per_eV_per_atom": 0.44, "unenhanced_sommerfeld_coefficient_mJ_per_K2_per_mol_of_atoms": 1.03, "density_g_per_cm3": 9.63, "volume_Å3_per_atom": 12.98, "magnetic_order": "ferromagnetic", "kind_of_order_is_decided_in_this_method": true, "net_moment_μB_per_formula_unit": 3.3, "dimensions_of_bonding": 3, "is_polar": false, "nearest_neighbours_Å": {"Cu–Cu": 2.55, "Fe–Pd": 2.57}, "neighbours": {"Fe": "5 Pd at 2.57 to 2.70 Å, 5 Cu at 2.59 to 2.71 Å and 2 Fe at 2.66 Å [anticuboctahedron]", "Pd": "5 Fe at 2.57 to 2.70 Å, 5 Cu at 2.62 to 2.67 Å and 2 Pd at 2.73 Å [anticuboctahedron]", "Cu": "2 Cu at 2.55 Å, 5 Fe at 2.59 to 2.71 Å and 5 Pd at 2.62 to 2.67 Å [anticuboctahedron]"}, "lowest_mixture_of_other_formulas": [{"formula": "FePd2Cu", "space_group": "I4/mmm", "share_of_atoms": 0.533, "formation_energy_eV_per_atom": -0.166, "structure_is_by_analogy": true}, {"formula": "PdCu3", "space_group": "P4/mmm", "share_of_atoms": 0.267, "formation_energy_eV_per_atom": -0.102, "structure_is_from": "the Materials Project"}, {"formula": "Fe", "share_of_atoms": 0.2}], "energy_above_that_mixture_meV_per_atom": 77}, "structure": {"cell": {"a": 4.498, "b": 4.309, "c": 4.593, "beta": 118.96}, "sites": [["Fe", "2e", 0.0165, 0.25, 0.1762], ["Pd", "2e", 0.6879, 0.25, 0.5045], ["Cu", "2e", 0.3534, 0.25, 0.8513]], "relaxed_in": "r²SCAN", "before_relaxation": {"source": "a calculated one from the Alexandria database", "space_group": "P2_1/m", "cell": {"a": 4.568, "b": 4.345, "c": 4.618, "beta": 119.39}, "sites": [["Fe", "2e", 0.0095, 0.25, 0.1735], ["Pd", "2e", 0.6849, 0.25, 0.5056], ["Cu", "2e", 0.3464, 0.25, 0.8482]]}}, "run_times": {"relaxation_and_ground_state": ["The learned potential PET-OMat, first guess at the structure, which DFT may not use (6 atoms): 8 s on 4 vCPUs (AMD EPYC).", "r²SCAN single point, 9 runs (6 atoms): from 13 s (120 k-points, spin-polarised) to 35 s (448 k-points, spin-polarised, light settings) on 4 vCPUs (Intel Xeon), summing to 3.9 min.", "r²SCAN single point, 14 runs (spin-polarised): from 12 s (12 atoms, 224 k-points, light settings) to 49 s (24 atoms, 112 k-points, light settings) on 16 vCPUs (Intel Xeon), summing to 6.0 min.", "r²SCAN relaxation, 5 runs (spin-polarised): from 27 s (6 atoms, 490 k-points, 6 steps) to 47 s (12 atoms, 256 k-points, 7 steps) on 16 vCPUs (Intel Xeon), summing to 2.8 min.", "r²SCAN single point with band energies, 2 runs (6 atoms, 1,188 k-points, bands at 389 k-points, spin-polarised): 25 to 27 s each on 16 vCPUs (Intel Xeon).", "Together these used 2.8 vCPU-hours."]}}